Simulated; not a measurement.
{"formula": "Sr2YF8", "space_group": "P-1", "property": "effective masses", "method": {"name": "r²SCAN without spin–orbit coupling or phonons, as the bare bands' conductivity masses, averaged over each edge's carriers at 300 K", "program": "The DFT code and BoltzTraP2 26.3.1"}, "notes": ["A carrier's mass is the harmonic mean over directions.", "The distance to the next band is the least at one k-point, among the states within 0.1 eV of the edge.", "The moments are held in their order, which a real crystal may have lost at 300 K. Another order, even of nearly the same energy, can halve or double a heavy mass.", "Values are capped at 50 mₑ. A heavier mass is only rough, and the interpolation's noise can make it far too light.", "The remaining notes are on the crystal's structure and ground state.", "Where the moments lie on non-metals, the gap in r²SCAN can be far narrower than a hybrid functional's.", "r²SCAN can choose the wrong magnetic order, or give one to a crystal that really has none."], "caution": "Some of these results are doubtful; see the notes after them.", "values": {"electron_mass_mₑ": "over 50", "electron_masses_by_direction_mₑ": {"at 4° from [10−1]": "over 50", "at 13° from b": "over 50", "at 17° from [101]": "over 50"}, "electron_density_of_states_mass_mₑ": 22, "effective_density_of_conduction_states_at_300_K_per_cm3": 2.6e+21, "distance_to_the_next_conduction_band_of_its_spin_eV": 0.06, "hole_mass_mₑ": 11, "hole_masses_by_direction_mₑ": {"along [01−1]": 3.9, "at 17° from the normal to the bc plane": "over 50", "at 8° from [111]": "over 50"}, "hole_density_of_states_mass_mₑ": 14, "effective_density_of_valence_states_at_300_K_per_cm3": 1.4e+21, "distance_to_the_next_valence_band_of_its_spin_eV": 0.0}, "structure": {"cell": {"a": 6.807, "b": 6.942, "c": 7.457, "alpha": 64.7, "beta": 82.29, "gamma": 71.5}, "sites": [["Sr", "2i", 0.0058, 0.6349, 0.6804], ["Sr", "2i", 0.4777, 0.7851, 0.3529], ["Y", "1a", 0, 0, 0], ["Y", "1e", 0.5, 0.5, 0], ["F", "2i", 0.0724, 0.9862, 0.2873], ["F", "2i", 0.1445, 0.6145, 0.0004], ["F", "2i", 0.1812, 0.2294, 0.814], ["F", "2i", 0.2234, 0.5234, 0.4263], ["F", "2i", 0.2986, 0.0649, 0.5147], ["F", "2i", 0.3633, 0.8211, 0.0409], ["F", "2i", 0.3734, 0.2035, 0.2293], ["F", "2i", 0.3848, 0.5773, 0.7049]], "relaxed_in": "r²SCAN", "starting_structure": "a calculated one from the Alexandria database"}, "ground_state": {"method": "r²SCAN", "program": "dft", "energy_above_hull_meV_per_atom": 79, "magnetic_order": "antiferromagnetic", "kind_of_order_is_decided_in_this_method": false}, "notes_on_the_results": {"notes": ["Electrons: 100 mₑ at 4° from [10−1], 1600 at 13° from b and 3600 at 17° from [101], with a harmonic mean of 290. Their density-of-states mass, with all bands and valleys, is 22.1 mₑ. At the edge's own wavevector, the next band of its spin lies 0.06 eV higher. Among the states within 0.1 eV of the edge, that vertical distance is no smaller.", "Holes: 3.90 mₑ along [01−1], 73 at 17° from the normal to the bc plane and 150 at 8° from [111], with a harmonic mean of 10.8. Their density-of-states mass, with all bands and valleys, is 14.4 mₑ. At the edge's own wavevector, the next band of its spin lies 0.09 eV lower. Among the states within 0.1 eV of the edge, that vertical distance falls to zero.", "The gap of these bands, 0.75 eV, is well under HSE06's, 2.43, so their edges may be other states than the real ones, or have other shapes.", "The magnetic cell is twice as large as the crystal's primitive cell. That folds the bands, so the next band can be the same one, brought from another wavevector.", "The interpolation failed our checks on a uniform k-mesh of 90 points, so these masses are from one of 270, with any finer points near the band edges.", "The remaining notes are on the crystal's structure and ground state.", "The crystal's relaxation began in space group C2/m with 11 atoms in the primitive cell, and didn't keep that symmetry.", "Against the structure on which the magnetic orders were first compared, the lowest one's relaxation strains the crystal by up to 4.1% and shifts atoms by up to 0.37 Å."], "on_the_method": {"known_error": "We have no test on magnets or on bands as narrow as its electrons' and holes', whose masses depend strongly on the functional, and whose real carriers often hop as small polarons."}}, "run_times": {"this_property": ["r²SCAN single point with band energies, 23 runs (44 atoms, 144 k-points, spin-polarised): from 1.9 min (bands at 1 k-point) to 4.4 min (bands at 160 k-points) on 16 vCPUs (AMD EPYC), summing to 84 min.", "BoltzTraP2, band interpolation and Boltzmann transport, 2 runs (44 atoms, 28 bands): 8 s (346 irreducible k-points) and 32 s (1,675 irreducible k-points) on 4 vCPUs (Intel Xeon).", "Together these used 22 vCPU-hours."]}}